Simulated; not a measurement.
{"formula": "VZnAl2", "space_group": "P4/mmm", "property": "relaxed structure and formation energy", "method": {"name": "r²SCAN", "program": "dft", "known_error": "On magnetic metals in our tests, it missed measured formation enthalpies by 0.08 eV per atom and volumes by 2% on average. Its competing phases and elements may have used any of our builds. Put on one zero, their energies agreed within 0.13 meV per atom in nine of ten, but about one magnetic run in fifty ended in another state."}, "notes": ["A learned potential took the relaxation's first steps, and DFT finished it. No distortion of lower symmetry was looked for, except any that an order of spins or orbitals brings, so the crystal may be unstable against one.", "The hull is built from a list of measured and predicted phases of these elements, in the same method. Most of those were relaxed by a learned potential and then loosely by DFT, which in a few left the potential's cell as it was.", "In our tests the cohesive energies of 22 transition metals missed by 0.4 eV per atom on average, and a compound carries its elements' errors in proportion.", "The states at the Fermi level are averaged over about 0.1 eV.", "The formation energy is relative to bcc V, hcp Zn and fcc Al.", "Our list of phases has no other structure of this formula, so none was compared."], "caution": "Some of these results are doubtful; see the notes after them.", "values": {"formation_energy_eV_per_atom": -0.222, "energy_above_hull_meV_per_atom": 45, "cohesive_energy_eV_per_atom": 3.55, "band_gap_eV": 0.0, "states_at_fermi_level_per_eV_per_atom": 0.34, "unenhanced_sommerfeld_coefficient_mJ_per_K2_per_mol_of_atoms": 0.8, "density_g_per_cm3": 4.9, "volume_Å3_per_atom": 14.43, "magnetic_order": "antiferromagnetic", "kind_of_order_is_decided_in_this_method": true, "net_moment_μB_per_formula_unit": 0.0, "dimensions_of_bonding": 3, "is_polar": false, "nearest_neighbours_Å": {"V–Al": 2.71, "Zn–Al": 2.71}, "neighbours": {"V": "8 Al at 2.71 Å and 4 Zn at 2.78 Å [cuboctahedron]", "Zn": "8 Al at 2.71 Å and 4 V at 2.78 Å [cuboctahedron]", "Al": "4 V at 2.71 Å, 4 Zn at 2.71 Å and 4 Al at 2.78 Å [cuboctahedron]"}, "shortest_distances_of_other_pairs_Å": {"V–V": 3.72, "Zn–Zn": 3.72}, "lowest_mixture_of_other_formulas": [{"formula": "VAl3", "space_group": "I4/mmm", "share_of_atoms": 0.5, "formation_energy_eV_per_atom": -0.336, "structure_is_from": "the Materials Project"}, {"formula": "VZn2Al", "space_group": "P4/mmm", "share_of_atoms": 0.5, "formation_energy_eV_per_atom": -0.198, "structure_is_from": "Alexandria"}], "energy_above_that_mixture_meV_per_atom": 45}, "structure": {"cell": {"a": 3.937, "c": 3.724}, "sites": [["V", "1a", 0, 0, 0], ["Zn", "1c", 0.5, 0.5, 0], ["Al", "2e", 0, 0.5, 0.5]], "relaxed_in": "r²SCAN", "before_relaxation": {"source": "a calculated one, made by putting other elements into a structure from the Materials Project or the Crystallography Open Database and relaxing it with the learned potential PET-OMat", "space_group": "P4/mmm", "cell": {"a": 3.919, "c": 3.77}, "sites": [["V", "1a", 0, 0, 0], ["Zn", "1c", 0.5, 0.5, 0], ["Al", "2e", 0, 0.5, 0.5]]}}, "notes_on_the_results": {"notes": ["Only some starts reach its moments, and DFT often gives such a metal moments that the real one lacks, so this one's may not be real.", "In its magnetic order, a distortion strains the crystal by up to 1.3%, which is averaged out in the structure that is given."]}, "run_times": {"relaxation_and_ground_state": ["r²SCAN single point, 15 runs: from 5 s (4 atoms, 588 k-points, light settings) to 13 s (4 atoms, 588 k-points, spin-polarised, light settings) on 4 vCPUs (AMD EPYC), summing to 1.9 min.", "r²SCAN single point (8 atoms, 800 k-points, spin-polarised): 7 s on 16 vCPUs (AMD EPYC).", "r²SCAN relaxation, 3 runs (4 atoms, 640 k-points, spin-polarised, 5 steps): 10 to 19 s each on 4 vCPUs (AMD EPYC), summing to 46 s.", "r²SCAN relaxation, 6 runs: from 7 s (4 atoms, 3,718 k-points, 4 steps) to 14 s (4 atoms, 3,600 k-points, spin-polarised, 5 steps) on 16 vCPUs (AMD EPYC), summing to 59 s.", "r²SCAN single point with band energies (8 atoms, 800 k-points, bands at 283 k-points, spin-polarised): 14 s on 16 vCPUs (AMD EPYC).", "Together these used 32 vCPU-minutes."]}}